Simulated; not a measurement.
{"formula": "Zn6InGa12", "space_group": "R-3m", "property": "optical response and colour of a metal", "method": {"name": "r²SCAN", "program": "dft", "known_error": "In our tests on 21 metals, its reflectance near 633 nm missed the measured one by 4 percentage points in the median, but by 19 to 28 in copper, TiN and AuAl₂, and in an earlier test by 38 in VN."}, "notes": ["The spectrum is that of independent particles, without local fields or spin–orbit coupling. The free electrons' damping isn't calculated, but taken as 0.1 eV. The transitions between bands are smeared by 0.1 eV, and their lifetimes, which would smooth peaks and dips, are left out.", "A reflectance is a flat surface's at normal incidence, and the colour is that of its mirror reflection in daylight. They and ε are means over polarisations. The film is free-standing and has that mean ε, and the sunlight is AM1.5G. The sphere is far smaller than the wavelength, and a value for a range is a mean over photon energy.", "The lowest plasmon is taken as the first energy at which ε₁ rises through zero with an ε₂ under 2, or under 5 if that zero is sharp. The strongest peak of energy loss can lie far higher. Over 8 eV ε₁ often grazes zero, so the plasmon can be many eV wide, and another zero could have counted. Its energy hasn't been tested against measurement."], "structure": {"cell": {"a": 11.855, "c": 8.41}, "sites": [["Zn", "18h", 0.1281, 0.8719, 0.5678], ["In", "3a", 0, 0, 0], ["Ga", "18g", 0.3836, 0, 0.5], ["Ga", "18h", 0.0852, 0.9148, 0.267]], "relaxed_in": "r²SCAN", "starting_structure": "a calculated one from the Alexandria database"}, "values": {"unscreened_plasma_energy_of_free_electrons_eV": 6.49, "least_unscreened_plasma_energy_over_polarisations_eV": 5.94, "polarisation_of_plasmon_and_onset": "across c", "lowest_plasmon_eV": 13.13, "interband_onset_eV": null, "reflectance_percent": {"450 nm": 87, "550 nm": 87, "633 nm": 88, "650 nm": 88}, "permittivity_at_633_nm": {"ε1": -44, "ε2": 22}, "interband_ε2": {"0.5 eV": 273, "0.75 eV": 145, "1 eV": 97, "1.25 eV": 65, "1.5 eV": 43, "2 eV": 21, "3 eV": 7.8, "5 eV": 2.0}, "plasmonic_quality_−ε1/ε2_at_633_nm": 2.0, "colour_CIELAB": {"L*": 95, "a*": 0, "b*": 0, "C*": 1}, "sunlight_absorbed_by_an_opaque_piece_percent": 12, "daylight_through_a_10_nm_film_percent": 11, "width_of_hyperbolic_range_eV": 0.0, "absorption_of_a_small_sphere_in_water_um2_per_um3": {"400 to 700 nm": 4.3, "700 to 1350 nm": 0.99}, "mean_interband_ε2_from_800_to_2500_nm": 109}, "ground_state": {"method": "r²SCAN", "program": "dft", "energy_above_hull_meV_per_atom": 102, "magnetic_order": "none"}, "notes_on_the_results": {"notes": ["The free electrons' plasma energy is 6.49 eV (6.8 across c and 5.9 along c). The plasmon is given for light polarised across c, where the crystal conducts best. With the transitions between bands, the lowest plasmon lies at 13.13 eV, where that polarisation's ε₁ rises through zero and ε₂, with the free electrons' part, is 0.27.", "For light polarised across c, the ε₂ of the transitions between bands is already over 1 at 0.3 eV, the lowest energy that is looked at, so no onset is given. A clear window, in which it stays under 1 just above the plasmon, is looked for only where the plasmon lies under 5 eV.", "At 633 nm, depending on the polarisation, it reflects 89% across c and 86% along c, a contrast of 3 points.", "The absorption of a small sphere of it in water has no strong, clear peak between 0.5 and 5 eV, but rises to 58 μm² per μm³ by 5 eV. The sphere's plasmon needs ε₁ near −3.5 and a small ε₂."]}, "run_times": {"this_property": ["r²SCAN single point with independent-particle optics (19 atoms, 6×6×6 k-mesh, 223 bands, k·p interpolation between the k-points): 2.5 min on 16 vCPUs (Intel Xeon)."]}}